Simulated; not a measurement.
{"formula": "K3NaMgCl6", "space_group": "R-3c", "property": "electric field gradients and quadrupole couplings", "method": {"name": "r²SCAN+rVV10", "program": "dft", "known_error": "In our tests on 74 crystals, 83 quadrupole couplings of various elements lay typically 10% from the measured ones, and within 25% four times in five, though small ones can be far off."}, "notes": ["The gradients are for atoms at rest. Vzz is the tensor's principal value of largest size. A coupling is the size of eQVzz/h, for the isotope's tabulated quadrupole moment Q (Stone, IAEA, INDC(NDS)-0833, 2021).", "The remaining notes are on the crystal's structure and ground state.", "The gap of a halide in r²SCAN+rVV10 is typically 25 to 35% too narrow, by our tests."], "caution": "Some of these results are doubtful; see the notes after them.", "values": {"sites": {"K": {"Vzz_1e21_V_per_m2": -0.81, "asymmetry": 0.83, "isotope": "39K", "quadrupole_coupling_size_MHz": 1.18, "highest_NQR_line_MHz": 0.652}, "Na": {"Vzz_1e21_V_per_m2": -0.58, "asymmetry": 0.0, "isotope": "23Na", "quadrupole_coupling_size_MHz": 1.47, "highest_NQR_line_MHz": 0.734}, "Mg": {"Vzz_1e21_V_per_m2": -0.139, "asymmetry": 0.0, "isotope": "25Mg", "quadrupole_coupling_size_MHz": 0.669, "highest_NQR_line_MHz": 0.201}, "Cl": {"Vzz_1e21_V_per_m2": 3.48, "asymmetry": 0.3, "Vzz_axis": "towards a neighbouring Mg", "isotope": "35Cl", "quadrupole_coupling_size_MHz": 6.87, "highest_NQR_line_MHz": 3.49}}}, "structure": {"cell": {"a": 11.903, "c": 13.74}, "sites": [["K", "18e", 0.3768, 0, 0.25], ["Na", "6a", 0, 0, 0.25], ["Mg", "6b", 0, 0, 0], ["Cl", "36f", 0.0271, 0.1813, 0.3912]], "relaxed_in": "r²SCAN+rVV10", "starting_structure": "a guess, made by putting other elements into another crystal's structure, and relaxing or resizing it with learned potentials"}, "ground_state": {"method": "r²SCAN+rVV10", "program": "dft", "energy_above_hull_meV_per_atom": 0, "magnetic_order": "none"}, "notes_on_the_results": {"notes": ["By Löwdin's projections, Cl's p orbital along the axis of Vzz holds 1.90 electrons, and the two across it 1.94 each on average. These counts move charge from anions to cations, so they compare only between sites with like neighbours, and to about 0.03 electron. In our tests an imbalance of under 0.2 electron followed the gradient poorly.", "Where the asymmetry is near 1, Vzz's sign and axis say little."]}, "run_times": {"this_property": ["r²SCAN+rVV10 single point with electric field gradients (22 atoms, 108 k-points): 20 s on 16 vCPUs (Intel Xeon).", "r²SCAN+rVV10 single point (22 atoms, 108 k-points): 12 s on 16 vCPUs (Intel Xeon).", "Together these used 8.5 vCPU-minutes."]}}